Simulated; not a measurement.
{"formula": "C26H20N2", "space_group": "C2", "property": "orbital make-up of the electronic states", "method": {"name": "r²SCAN+rVV10, with Löwdin's projections of the states", "program": "our DFT code", "known_error": "In our tests on 61 crystals, our DFT code and VASP agreed within 0.05 eV on a centre and 1 point on a share nine times in ten, but another choice of orbitals often changes a share by 10 to 60% of itself, and typically moves a centre by 0.1 eV, or by 0.3 for an early metal's d and 0.7 for a metal's p."}, "notes": ["Our DFT code projects the states on free atoms' orbitals, made orthogonal by Löwdin's method, and our own script averages over energy, so counts and shares are approximate.", "A shell's centre is the mean energy of the middle 80% of its filled states, over all its element's atoms, and its marks are the means around their 10% and 90% points. Its count includes its share of the bonds, so a formally empty shell has one too.", "What a shell has below the lowest energy that is counted, as in the 2s bands of N, O and F, is left out, so its count can be short.", "Energies are from the valence-band top, and states are counted down to −12 eV. A shell may have gaps between its marks, so its centre is a mean and needn't be a level. Weight in a distant band can pull a mark far out, and the centre too.", "The shares of the highest filled and the lowest empty state are means over any states that are degenerate with them. Those within 0.3 eV can differ, since a flatter band nearby can outweigh that state.", "The rest of the states lies in shells that aren't named, such as most elements' outer s, or in no orbital, as between the atoms."], "caution": "The crystal's structure or ground state is in some doubt; see the notes after the results.", "values": {"filled_shells": {"C 2p": {"electrons_per_atom": 2.8, "centre_eV": -5.02, "lower_mark_eV": -9.4, "upper_mark_eV": -1.4}, "H 1s": {"electrons_per_atom": 0.7, "centre_eV": -5.76, "lower_mark_eV": -9.8, "upper_mark_eV": -3.4}, "N 2p": {"electrons_per_atom": 3.5, "centre_eV": -3.88, "lower_mark_eV": -9.2, "upper_mark_eV": -0.5}}, "shares_within_0.3_eV_of_the_valence_band_top_percent": {"C 2p": 72, "N 2p": 22, "H 1s": 3, "the rest": 4}, "shares_within_0.3_eV_of_the_conduction_band_bottom_percent": {"C 2p": 59, "N 2p": 35, "H 1s": 1, "the rest": 4}, "shares_of_the_highest_filled_state_percent": {"C 2p": 72, "N 2p": 22, "H 1s": 2, "the rest": 4}, "shares_of_the_lowest_empty_state_percent": {"C 2p": 57, "N 2p": 37, "H 1s": 1, "the rest": 5}}, "structure": {"cell": {"a": 19.692, "b": 8.742, "c": 5.22, "beta": 101.27}, "sites": [["C", "2a", 0, 0, 0], ["C", "2a", 0, 0.1608, 0], ["C", "4c", 0.0278, 0.411, 0.1238], ["C", "4c", 0.0414, 0.2494, 0.1968], ["C", "4c", 0.0425, 0.9269, 0.2148], ["C", "4c", 0.0804, 0.0137, 0.4138], ["C", "4c", 0.0809, 0.175, 0.408], ["C", "4c", 0.106, 0.6404, 0.6497], ["C", "4c", 0.1089, 0.5447, 0.4365], ["C", "4c", 0.1645, 0.666, 0.8402], ["C", "4c", 0.1723, 0.476, 0.4218], ["C", "4c", 0.2087, 0.1312, 0.9706], ["C", "4c", 0.2282, 0.5997, 0.8247], ["C", "4c", 0.2306, 0.5031, 0.6136], ["H", "4c", 0.0443, 0.8028, 0.2206], ["H", "4c", 0.057, 0.6921, 0.6663], ["H", "4c", 0.1112, 0.9558, 0.5803], ["H", "4c", 0.1124, 0.2375, 0.5667], ["H", "4c", 0.1608, 0.7395, 1.0049], ["H", "4c", 0.1622, 0.0829, 0.0232], ["H", "4c", 0.1758, 0.4042, 0.2556], ["H", "4c", 0.2009, 0.2543, 0.9394], ["H", "4c", 0.2145, 0.0838, 0.7824], ["H", "4c", 0.2208, 0.9487, 0.4016], ["N", "4c", 0.0518, 0.5362, 0.2315]], "relaxed_in": "r²SCAN+rVV10", "starting_structure": "a measured one from the Crystallography Open Database"}, "ground_state": {"method": "r²SCAN+rVV10", "program": "our DFT code", "energy_above_hull_meV_per_atom": 180, "magnetic_order": "none"}, "notes_on_the_results": {"notes": ["The remaining notes are on the crystal's structure and ground state.", "Its volume ends 8% smaller and its cell's c ends 6% shorter than in the measured structure from which it began. The calculation leaves out thermal and zero-point expansion.", "In our tests on crystals of molecules, so narrow a gap in r²SCAN+rVV10 was typically 25 to 40% narrower than HSE06's, which may itself be too narrow."]}, "run_times": {"this_property": ["Our DFT code, r²SCAN+rVV10 single point with density of states (48 atoms, 80 k-points, 539-point k-mesh for the density of states): 1.9 min on 16 vCPUs (AMD EPYC)."]}}